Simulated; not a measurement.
{"formula": "Y3AgSn3", "space_group": "C2/m", "property": "Mössbauer parameters", "of": {"nucleus": "119Sn"}, "method": {"name": "r²SCAN", "program": "dft", "known_error": "In our tests its isomer shifts missed 27 measured ones by 0.12 mm/s on average, and its splittings were typically a quarter off, and too large for tin(II)."}, "notes": ["The parameters are for atoms at rest. Velocities are for the γ ray of 23.87 keV. The splitting has the sign of eQVzz, for the excited level's tabulated quadrupole moment Q of −132 mb (Stone, IAEA, INDC(NDS)-0833, 2021). A site's number counts its element's sites in the structure's order.", "The isomer shift is against CaSnO₃ or SnO₂, from the density at the nucleus by a straight line that is fitted to the measured shifts of 27 sites. How well it ranks similar crystals hasn't been tested.", "Spin–orbit coupling is left out, which can move the gradients at and beside Sn. In our tests it moved some heavy elements' by next to nothing, and Bi's in Bi₂Se₃ by over half.", "Where the asymmetry is near 1, the signs and Vzz's axis say little."], "values": {"sites": {"Sn1": {"isomer_shift_mm_per_s": 1.76, "quadrupole_splitting_mm_per_s": -1.24, "Vzz_1e21_V_per_m2": 14.9, "asymmetry": 0.16, "Vzz_axis": "at 61° to its shortest bond (to Ag)"}, "Sn2": {"isomer_shift_mm_per_s": 1.88, "quadrupole_splitting_mm_per_s": 1.16, "Vzz_1e21_V_per_m2": -13.6, "asymmetry": 0.42, "Vzz_axis": "along b"}, "Sn3": {"isomer_shift_mm_per_s": 1.82, "quadrupole_splitting_mm_per_s": -1.16, "Vzz_1e21_V_per_m2": 12.6, "asymmetry": 0.83, "Vzz_axis": "towards a neighbouring Sn"}}, "mean_isomer_shift_mm_per_s": 1.82}, "structure": {"cell": {"a": 11.371, "b": 4.56, "c": 14.83, "beta": 109.18}, "sites": [["Y", "4i", 0.0313, 0, 0.3818], ["Y", "4i", 0.0985, 0, 0.9227], ["Y", "4i", 0.2354, 0, 0.225], ["Ag", "4i", 0.2683, 0, 0.6106], ["Sn", "4i", 0.3654, 0, 0.4499], ["Sn", "4i", 0.3706, 0, 0.9242], ["Sn", "4i", 0.4841, 0, 0.7694]], "relaxed_in": "r²SCAN", "starting_structure": "a calculated one from the Alexandria database"}, "ground_state": {"method": "r²SCAN", "program": "dft", "energy_above_hull_meV_per_atom": 43, "magnetic_order": "none"}, "notes_on_the_results": {"notes": ["By Löwdin's projections, Sn1's valence shell holds 1.40 s and 3.26 p electrons, of which the p orbital along the axis of Vzz holds 0.93 electrons, and the two across it 1.16 each on average; Sn2's valence shell holds 1.35 s and 3.10 p electrons, of which the p orbital along the axis of Vzz holds 1.16 electrons, and the two across it 0.97 each on average; Sn3's valence shell holds 1.36 s and 3.20 p electrons, of which the p orbital along the axis of Vzz holds 0.91 electrons, and the two across it 1.14 each on average. These counts move charge from anions to cations, so they compare only between sites with like neighbours, and to about 0.03 electron. In our tests such counts followed large changes of a gradient, but not always those of about 10%. In a few test crystals an s electron was worth about +3.6 mm/s of shift, and a p electron −0.4."]}, "run_times": {"this_property": ["r²SCAN single point with electric field gradients, 2 runs (14 atoms): 21 s (288 k-points) and 28 s (576 k-points) on 16 vCPUs (AMD EPYC).", "r²SCAN single point (14 atoms, 288 k-points): 27 s on 16 vCPUs (AMD EPYC).", "Together these used 20 vCPU-minutes."]}}